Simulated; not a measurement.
{"formula": "Ba3NiON2", "space_group": "P4/mmm", "property": "lattice thermal conductivity", "of": {"temperature_K": 600}, "method": {"name": "the phonons' Boltzmann equation with three-phonon, four-phonon and isotope scattering but none by spins, and wave-like tunnelling between branches, on forces from r²SCAN", "program": "The DFT code, phono3py 4.13 and FourPhonon 1.3, with our own scripts for the force constants", "known_error": "In our tests near 300 K, some in PBEsol, crystals that were too anharmonic for this method or had imaginary modes came out at 0.3 to 4 times the measured value."}, "notes": ["The crystal is taken as perfectly ordered, and any mixing of its elements on one kind of site, as in a solid solution, would usually lower the conductivity, and greatly if their masses differ widely.", "An element's sites are numbered in the order in which the structure lists them.", "Wavevectors q are in the reciprocal axes of the conventional cell.", "The remaining notes are on the crystal's structure and ground state.", "r²SCAN can choose the wrong magnetic order, or give one to a crystal that really has none."], "caution": "Some of these results are doubtful; see the notes after them.", "values": {"conductivity_W_per_m_K": null}, "structure": {"cell": {"a": 4.041, "c": 9.165}, "sites": [["Ba", "1a", 0, 0, 0], ["Ba", "2h", 0.5, 0.5, 0.2937], ["Ni", "1b", 0, 0, 0.5], ["O", "1c", 0.5, 0.5, 0], ["N", "2g", 0, 0, 0.3103]], "relaxed_in": "r²SCAN", "starting_structure": "a calculated one, made by putting other elements into a structure from the Materials Project or the Crystallography Open Database and relaxing it with the learned potential PET-OMat"}, "ground_state": {"method": "r²SCAN", "program": "dft", "energy_above_hull_meV_per_atom": 4, "magnetic_order": "antiferromagnetic", "kind_of_order_is_decided_in_this_method": false}, "notes_on_the_results": {"notes": ["The conductivity isn't settled, since in displacements as large as thermal motion's at 600 K the cubic forces are 31.8% of the harmonic ones, and we trust force constants of the lattice at rest only up to 30%. The fitted force constants give no imaginary phonon.", "Its phonons' widths are on average 21.1% of their frequencies, counting none as over 100%, where we trust this perturbation theory only up to 8%. Without four-phonon scattering, whose calculated rates are unsure once they are so high, the mean width would be 10.7%. The solution itself came to 0.81 W/(m K), as a mean over directions. That and the figures below may be far off, and count as no values. In our tests, crystals that were too anharmonic mostly came out at 0.4 to 0.9 times their measured conductivities, but CuI at 4 times. The force constants were fitted to the forces in 50 randomly displaced supercells, with Born charges found by perturbation theory with PBEsol+U, on the crystal as relaxed in that, with a U of 6.2 eV on Ni.", "By direction, the solution came to 0.81 W/(m K) in the plane of a and b, and 0.79 along c.", "The forces are those of the antiferromagnetic state that was calculated, at 0 K. Its spins then have less symmetry than the crystal, so the fit averages the force constants over their domains, and misses the harmonic forces by 1.1%. Heat that the spins carry is left out, and so is their scattering of phonons. That scattering would lower the lattice's part, above all where the spins are disordered. In our test at 300 K, MnF₂, MnO and MnTe, and NiO and Fe₂O₃ with a U, came out at 0.7 to 1.4 times their measured conductivities, but Cr₂O₃ at 3.4 times.", "The heat capacity is 1.87 MJ/(m³ K). In displacements as large as classical thermal motion's, the cubic forces are 32% of the harmonic ones. The strongest bonds set that figure, which says little of a loosely held atom. Over all the modes, most of which carry little heat, the phonons' widths are on average 21.1% of their frequencies, and would be 10.7% without four-phonon scattering. Four-phonon collisions make 41% of the scattering of those that carry the heat.", "Half of the heat is carried by phonons below 69 cm⁻¹, and nine tenths below 297, in a spectrum that reaches 802 and whose widest gap runs from 353 to 690. Half is carried by free paths of over 1.5 nm, in modes that hold 3.7% of the heat capacity. Half is carried by phonons that are faster than 2.0 km/s, and half by those that live longer than 0.95 ps. These medians follow whichever modes still carry the heat, so more scattering can raise them.", "By frequency, in steps of 100 cm⁻¹ from zero, the shares of the heat are 65, 16, 10, 3, 0, 0, 0 and 6%. By branch, counted from the lowest at each wavevector, the first 6 carry 17, 17, 16, 4, 2 and 4%, and the other 15 together 41%.", "These are the 8 modes with the largest shares of the heat on this mesh of 1,575 wavevectors, each with its number of equivalent wavevectors, its frequency, speed and lifetime, and their joint share: branch 3 at q = (1/15, 0, 1/7), ×8, 32 cm⁻¹, 4.1 km/s, 5.5 ps, 4.2%; branch 1 at q = (1/15, 0, 0), ×4, 11 cm⁻¹, 2.0 km/s, 28 ps, 2.9%; branch 3 at q = (1/15, 0, 0), ×4, 23 cm⁻¹, 4.2 km/s, 6.0 ps, 2.9%; branch 1 at q = (2/15, 1/15, 0), ×8, 24 cm⁻¹, 1.8 km/s, 22 ps, 2.6%; branch 3 at q = (0, 0, 1/7), ×2, 26 cm⁻¹, 4.8 km/s, 8.8 ps, 2.5%; branch 1 at q = (1/15, 1/15, 0), ×4, 15 cm⁻¹, 1.9 km/s, 30 ps, 2.4%; branch 2 at q = (1/15, 1/15, 0), ×4, 18 cm⁻¹, 2.2 km/s, 19 ps, 2.1%; branch 2 at q = (1/15, 0, 1/7), ×8, 19 cm⁻¹, 2.4 km/s, 5.2 ps, 1.4%. The modes nearest Γ also stand for the longer waves that the mesh misses, so their shares, and those of the lowest frequencies, depend on the mesh. The four-phonon rates are sampled at random, so the lifetime and share of a mode that is scattered mostly that way can be far off.", "It would be 103% higher without four-phonon scattering, the same with one isotope of each element, and 1% lower by relaxation times, which treat every collision as resisting the flow. The rise without four-phonon scattering is more than those collisions' share suggests, partly since it rests on modes with little other scattering, which are sampled coarsely. Tunnelling between modes gives 39% of it, or 0.31 W/(m K), which is left out of the shares of the heat above. Our own correction for the longest sound waves, which phono3py's mesh samples poorly, gives 5% of the conductivity. In grains of 100 nm, whose walls scatter every phonon, it is 0.76 W/(m K), or 94% as much. That includes 0.32 W/(m K) of tunnelling, which was calculated again with the walls' scattering added to the modes' widths. Of the heat in those grains, tunnelling aside, half is carried below 77 cm⁻¹ and nine tenths below 305, and the lowest three branches carry 45%. Tunnelling isn't calculated again for the mean values without four-phonon scattering and with one isotope of each element, but is held at 0.31 W/(m K).", "By the fitted force constants, the lowest optical mode at Γ is 56 cm⁻¹, moving the atoms mostly perpendicular to c, with 81% of its kinetic energy on Ba (69% on Ba1 and 11% on Ba2); and the lowest mode of the waves that double the cell, at Z, is 22 cm⁻¹, moving the atoms mostly perpendicular to c, with 99% of its kinetic energy on Ba (66% on Ba1 and 33% on Ba2). Under 40 cm⁻¹ the fit can be off by tens of cm⁻¹, and can hide a weak instability. A mode can be low because its atoms are heavy, so these shares needn't show which atom is held most loosely.", "At 600 K its phonons are strongly damped. Heat then also shifts their frequencies, which is left out, and can change the value by a third or more.", "A separate calculation of its harmonic spectrum, by frozen waves, found no imaginary mode at its own wavevectors.", "The remaining notes are on the crystal's structure and ground state.", "The magnetic order is undecided, since the states that were compared may fill their orbitals differently.", "Without a U, the gap in r²SCAN of a compound with moments on an open d shell can be several times too narrow."]}, "run_times": {"this_property": ["Drawing of randomly displaced supercells: 1 s on 4 vCPUs (Intel Xeon).", "r²SCAN single point, 54 runs (spin-polarised): from 15 s (42 atoms, 2×2×2 k-mesh) to 89 s (70 atoms, 18 k-points) on 16 vCPUs (AMD EPYC), summing to 30 min.", "PBEsol+U single point, 3 runs (14 atoms, spin-polarised): from 11 s (32 k-points) to 26 s (120 k-points) on 4 vCPUs (AMD EPYC), summing to 62 s.", "PBEsol+U relaxation (14 atoms, 64 k-points, spin-polarised, 6 steps): 11 s on 16 vCPUs (AMD EPYC).", "PBEsol+U single point with band energies, 2 runs (14 atoms, 120 k-points, spin-polarised): 11 s (bands at 25 k-points) and 16 s (bands at 66 k-points) on 16 vCPUs (AMD EPYC).", "PBEsol+U DFPT permittivity and Born charges with their ground state (14 atoms, 72 k-points, further k-points of its own for the field's response, spin-polarised): 1.7 min on 16 vCPUs (AMD EPYC).", "phono3py and FourPhonon, phonon Boltzmann transport with three-phonon scattering and randomly sampled four-phonon processes, after a fit of force constants to given forces (7 atoms, 1,575 three-phonon q-points): 2.6 min on 16 vCPUs (Intel Xeon).", "Together these used 9.4 vCPU-hours."]}}